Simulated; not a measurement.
{"formula": "Cu3N", "space_group": "Pm-3m", "property": "the optical frequencies, with the atoms that move in each", "method": {"name": "lattice dynamics at Γ, starting from the crystal as relaxed in BLYP", "program": "our DFT code", "run_in": "BLYP", "as_run": ["Our DFT code calculated the vibrations at Γ by perturbation theory in BLYP, for the relaxed crystal."], "in_general": "The harmonic frequencies at the zone centre of the primitive cell are calculated in the ground state's own method and magnetic order, for a metal or an insulator. They leave out the longitudinal shift, anharmonicity and the rest of the zone, so they can't show that a crystal is stable. Against 15 or more crystals' measurements, r²SCAN's and HSE06's highest frequency was typically 2 or 3% off, more if soft. Our DFT code gives the force constants, or VASP the forces on displaced atoms, from which our own scripts take them. The scripts impose the crystal's symmetry and the acoustic sum rule, and find the modes."}, "notes": ["Our DFT code calculated the vibrations at Γ by perturbation theory in BLYP, for the relaxed crystal."], "values": {"lowest_optical_vibration_at_Γ_in_cm⁻¹": 79, "highest_vibration_at_Γ_without_the_longitudinal_shift_in_cm⁻¹": 575}, "structure": {"cell": {"a": 3.892}, "sites": [["Cu", "3c", 0, 0.5, 0.5], ["N", "1b", 0.5, 0.5, 0.5]], "relaxed_in": "BLYP", "starting_structure": "a measured one from the Crystallography Open Database"}, "notes_on_the_results": {"notes": ["Optical vibrations at Γ in cm⁻¹, each with the element that has the largest share of its kinetic energy: 79 (×3, 100% Cu), 137 (×3, 89% Cu), 575 (×3, 82% N). In a polar crystal these are the transverse frequencies.", "Each element's frequency in cm⁻¹, if one of its atoms moved in every primitive cell, all in step, with the other atoms held, as a root mean square over sites and directions: Cu 166 and N 523. That leaves out the forces between an atom and its own copies, the nearest 3.9 Å away, so an atom that moved alone could be far faster. The root mean square of all the frequencies at Γ, with the three acoustic ones as zero, is 298 cm⁻¹."]}, "run_times": {"this_calculation": ["Our DFT code, BLYP DFPT Γ-point phonons with their ground state (4 atoms, 500 k-points): 8 s on 4 vCPUs (AMD EPYC)."]}}